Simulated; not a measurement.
{"formula": "BiOCl", "space_group": "P4/nmm", "property": "relaxed structure and ground state", "method": {"name": "optB88-vdW", "program": "VASP 6.6.1", "in_general": "The crystal is relaxed with density functional theory in VASP, a plane-wave PAW code, using optB88-vdW, a nonlocal van der Waals functional, with spin. DFT starts from a learned potential's guess (PET-MAD or PET-OMat) where that lies near the starting structure, and from the starting structure too where the guess goes far. A few collinear magnetic orders are tried wherever a moment survives, and the relaxation keeps the starting symmetry unless such an order lowers it. All this is at 0 K, for perfectly ordered crystals, without zero-point energy, spin–orbit coupling or a Hubbard U. VASP gives the energies, forces and stresses, and our own optimiser moves the atoms and the cell, with the stress corrected for the finite cutoff.", "caveats": ["Spin–orbit coupling, which is left out, may narrow this gap. In our tests on 266 insulators with bismuth, pooled over methods from PBE and r²SCAN to hybrids and G₀W₀, it took 0.45 eV off the gap in the median, and up to 1.7."]}, "values": {"volume_Å3_per_atom": 19.08, "density_g_per_cm3": 7.55, "formation_energy_eV_per_atom": -1.489, "band_gap_eV": 2.64, "least_direct_gap_eV": 2.97, "magnetic_order": "none"}, "structure": {"origin_choice": 2, "cell": {"a": 3.926, "c": 7.429}, "sites": [["Bi", "2c", 0.25, 0.25, 0.1712], ["O", "2a", 0.75, 0.25, 0], ["Cl", "2c", 0.25, 0.25, 0.6476]], "relaxed_in": "optB88-vdW", "starting_structure": "a measured one from the Crystallography Open Database", "before_relaxation": {"space_group": "P4/nmm", "origin_choice": 2, "cell": {"a": 3.886, "c": 7.349}, "sites": [["Bi", "2c", 0.25, 0.25, 0.171], ["O", "2a", 0.75, 0.25, 0], ["Cl", "2c", 0.25, 0.25, 0.6472]]}}, "measured": ["Measured at an unlisted temperature: a = 3.886 Å and c = 7.349 Å (Biswas et al., Crystal Growth & Design, 2013; COD 4509949). The relaxed volume is 3.2% larger. In the measured cell, the relaxed fractional coordinates put every atom within 0.01 Å of its measured place."], "notes_on_the_results": {"notes": ["Relaxed BiOCl: space group P4/nmm, 6 atoms in the primitive cell, 19.08 Å³ per atom, 7.55 g/cm³", "Neighbours: Bi has 4 O at 2.34 Å and 5 Cl (4 at 3.09 and 1 at 3.54 Å) [1 more Cl at 3.89 Å]. O has 4 Bi at 2.34 Å. Cl has 5 Bi (4 at 3.09 and 1 at 3.54 Å). The shortest Bi–Bi distance is 3.76 Å.", "The strongest bonds, judged by their lengths, form layers, and the shortest contact between those is Cl–Cl at 3.54 Å.", "Formation energy: −1.489 eV per atom, from rhombohedral Bi (space group R-3m), O₂ molecules and Cl₂ molecules.", "Magnetism: no moments survive from a start with parallel spins.", "Band gap (optB88-vdW): 2.64 eV, indirect, from a point near k = (0.42, 0, 0.5) to Z. The least direct gap is 2.97 eV, at Z. Spin–orbit coupling, which is left out, may narrow this gap. In our tests on 266 insulators with bismuth, pooled over methods from PBE and r²SCAN to hybrids and G₀W₀, it took 0.45 eV off the gap in the median, and up to 1.7. Here k is in the reciprocal axes of the conventional cell."]}, "run_times": {"this_calculation": ["VASP, optB88-vdW single point (6 atoms, 75 k-points, spin-polarised, light settings): 39 s on 16 vCPUs (Intel Xeon).", "The learned potential PET-OMat, finite-difference Hessian to precondition DFT's relaxation, 2 runs (6 atoms): 9 s each on 4 vCPUs (Intel Xeon).", "VASP, optB88-vdW relaxation, 2 runs (6 atoms): 1.7 min (192 k-points, 3 steps) and 1.8 min (75 k-points, 5 steps) on 16 vCPUs (Intel Xeon).", "VASP, optB88-vdW single point with band energies (6 atoms, 72 k-points, bands at 139 k-points): 75 s on 16 vCPUs (Intel Xeon).", "Together these used 87 vCPU-minutes."]}}